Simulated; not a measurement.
{"formula": "K2B4O7", "space_group": "P-1", "property": "relaxed structure and ground state", "method": {"name": "BEEF-vdW", "program": "VASP 6.6.1", "in_general": "The crystal is relaxed with density functional theory in VASP, a plane-wave PAW code, using BEEF-vdW, a nonlocal van der Waals functional that was trained on molecules, solids and surfaces, with spin. DFT starts from a learned potential's guess (PET-MAD or PET-OMat) where that lies near the starting structure, and from the starting structure too where the guess goes far. A few collinear magnetic orders are tried wherever a moment survives, and the relaxation keeps the starting symmetry unless such an order lowers it. All this is at 0 K, for perfectly ordered crystals, without zero-point energy, spin–orbit coupling or a Hubbard U. VASP gives the energies, forces and stresses, and our own optimiser moves the atoms and the cell, with the stress corrected for the finite cutoff."}, "structure": {"cell": {"a": 6.582, "b": 9.785, "c": 10.56, "alpha": 89.15, "beta": 77.28, "gamma": 78.93}, "sites": [["K", "2i", 0.1351, 0.1256, 0.0416], ["K", "2i", 0.165, 0.5191, 0.1259], ["K", "2i", 0.2568, 0.9968, 0.4073], ["K", "2i", 0.2839, 0.6253, 0.5032], ["B", "2i", 0.0494, 0.1555, 0.7323], ["B", "2i", 0.1748, 0.2965, 0.5457], ["B", "2i", 0.3048, 0.9113, 0.7318], ["B", "2i", 0.3137, 0.3128, 0.7481], ["B", "2i", 0.3659, 0.805, 0.1563], ["B", "2i", 0.372, 0.5566, 0.8093], ["B", "2i", 0.391, 0.2954, 0.3149], ["B", "2i", 0.4379, 0.7749, 0.9048], ["O", "2i", 0.0165, 0.2285, 0.609], ["O", "2i", 0.1529, 0.8668, 0.1829], ["O", "2i", 0.1539, 0.2333, 0.8047], ["O", "2i", 0.1755, 0.0138, 0.6804], ["O", "2i", 0.1891, 0.3149, 0.4136], ["O", "2i", 0.2674, 0.4466, 0.8269], ["O", "2i", 0.296, 0.8998, 0.8629], ["O", "2i", 0.3059, 0.347, 0.6092], ["O", "2i", 0.323, 0.6537, 0.9106], ["O", "2i", 0.3582, 0.2555, 0.1906], ["O", "2i", 0.4479, 0.8175, 0.6413], ["O", "2i", 0.4619, 0.7617, 0.2578], ["O", "2i", 0.4778, 0.4292, 0.3024], ["O", "2i", 0.4833, 0.7967, 0.0311]], "relaxed_in": "BEEF-vdW", "starting_structure": "a measured one from the Crystallography Open Database", "before_relaxation": {"space_group": "P-1", "cell": {"a": 6.484, "b": 9.604, "c": 10.413, "alpha": 89.28, "beta": 77.25, "gamma": 78.75}, "sites": [["K", "2i", 0.1306, 0.1249, 0.0414], ["K", "2i", 0.1639, 0.52, 0.1255], ["K", "2i", 0.2508, 0.9988, 0.4071], ["K", "2i", 0.2876, 0.6257, 0.5026], ["B", "2i", 0.0498, 0.1547, 0.7321], ["B", "2i", 0.1685, 0.3, 0.5461], ["B", "2i", 0.3088, 0.9112, 0.7296], ["B", "2i", 0.3134, 0.3137, 0.7492], ["B", "2i", 0.3668, 0.8075, 0.1562], ["B", "2i", 0.3747, 0.5566, 0.8119], ["B", "2i", 0.3839, 0.2978, 0.3157], ["B", "2i", 0.4431, 0.7772, 0.9055], ["O", "2i", 0.0119, 0.23, 0.6102], ["O", "2i", 0.1519, 0.8687, 0.181], ["O", "2i", 0.1553, 0.2313, 0.8057], ["O", "2i", 0.1762, 0.0121, 0.6775], ["O", "2i", 0.1803, 0.3206, 0.4147], ["O", "2i", 0.2669, 0.4467, 0.8306], ["O", "2i", 0.2982, 0.9015, 0.8621], ["O", "2i", 0.3034, 0.3501, 0.6101], ["O", "2i", 0.329, 0.6545, 0.9134], ["O", "2i", 0.351, 0.2554, 0.1907], ["O", "2i", 0.4554, 0.8167, 0.639], ["O", "2i", 0.4593, 0.7619, 0.2593], ["O", "2i", 0.4749, 0.431, 0.3019], ["O", "2i", 0.4884, 0.8023, 0.0314]]}}, "values": {"volume_Å3_per_atom": 12.51, "density_g_per_cm3": 2.38, "formation_energy_eV_per_atom": -2.385, "band_gap_eV": 4.74, "least_direct_gap_eV": 4.78, "magnetic_order": "none"}, "measured": ["Measured at an unlisted temperature: a = 6.484 Å, b = 9.604 Å, c = 10.413 Å, α = 89.28°, β = 77.25° and γ = 78.75° (Krogh-Moe, Acta Crystallographica B 28, 3089, 1972; COD 2107366). The relaxed volume is 5.0% larger. In the measured cell, the relaxed fractional coordinates put every atom within 0.07 Å of its measured place."], "notes_on_the_results": {"notes": ["Relaxed K₂B₄O₇: space group P-1, 52 atoms in the primitive cell, 12.51 Å³ per atom, 2.38 g/cm³", "Neighbours: K1 has 8 O (6 at 2.69 to 2.92 and 2 at 3.30 to 3.34 Å) [2 more O at 3.56 to 3.60 Å]. K2 has 8 O at 2.72 to 3.45 Å [3 more O at 3.60 to 3.66 Å]. K3 has 10 O at 2.75 to 3.45 Å [1 more O at 3.63 Å]. K4 has 8 O at 2.69 to 3.01 Å [1 more O at 3.40 Å]. B1, B4, B7 and B8 have 4 O at 1.44 to 1.52 Å. B2, B3, B5 and B6 have 3 O at 1.37 to 1.39 Å. O1 and O9 have 2 B at 1.38 to 1.52 Å (117 to 121° apart) and 3 K (1 at 2.69 to 2.72 and 2 at 3.08 to 3.41 Å). O2, O3, O5, O7, O8 and O12 have 2 B at 1.37 to 1.51 Å (117 to 138° apart) and 2 K at 2.69 to 3.06 Å. O4 and O6 have 2 B at 1.37 to 1.51 Å (129 to 133° apart) and 2 K (1 at 2.73 to 2.82 and 1 at 3.14 to 3.20 Å). O10 and O11 have 2 B at 1.39 to 1.52 Å (110 to 120° apart) and 3 K (2 at 2.79 to 2.89 and 1 at 3.34 to 3.45 Å). O13 has 2 B at 1.39 and 1.52 Å (117° apart) and 3 K (1 at 2.79, 1 at 2.83 and 1 at 3.07 Å). O14 has 2 B at 1.37 and 1.46 Å (134° apart) and 1 K at 2.71 Å. The shortest K–B distance is 3.12 Å and K–K 3.37 Å.", "Formation energy: −2.385 eV per atom, from bcc K (space group Im-3m), α-rhombohedral B (space group R-3m) and O₂ molecules.", "Magnetism: no moments survive from a start with parallel spins.", "Band gap (BEEF-vdW): 4.74 eV, indirect, from the zone-boundary point k = (0.5, 0.5, 0.5) to Γ. The least direct gap is 4.78 eV, at Γ. Here k is in the reciprocal axes of the conventional cell."]}, "run_times": {"this_calculation": ["The learned potential PET-MAD, first guess at the structure, which DFT may not use (52 atoms): 28 s on 4 vCPUs (Intel Xeon).", "VASP, BEEF-vdW single point, 2 runs (52 atoms): 5.4 min (12 k-points, spin-polarised, light settings) and 8.2 min (40 k-points) on 32 vCPUs (AMD EPYC).", "The learned potential PET-OMat, finite-difference Hessian to precondition DFT's relaxation (52 atoms): 23 s on 4 vCPUs (Intel Xeon).", "VASP, BEEF-vdW relaxation (52 atoms, 12 k-points, 5 steps): 12 min on 32 vCPUs (Intel Xeon).", "VASP, BEEF-vdW single point with band energies (52 atoms, 18 k-points, bands at 103 k-points): 17 min on 32 vCPUs (Intel Xeon).", "Together these used 23 vCPU-hours."]}}